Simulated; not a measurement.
{"formula": "C32H28F6N8O4Zn", "space_group": "P-1", "property": "spin–orbit splittings at the band edges", "method": {"name": "r²SCAN with spin–orbit coupling", "program": "dft", "known_error": "In our tests on 11 semiconductors with no atom heavier than tellurium, r²SCAN's split-off energies were typically 5% under the measured ones (in Carrier and Wei, arXiv:cond-mat/0403409), while its gaps are usually too narrow, and its spin splittings have had only one test against measurement (Sakano et al., arXiv:1205.3005)."}, "notes": ["The bands, and so the gap, were made self-consistent with spin–orbit coupling, with no atom moved.", "The crystal has an inversion, which with time reversal keeps every level twofold, so no band's spins are split.", "Coordinates of k are in the reciprocal axes of the conventional cell.", "The remaining notes are on the crystal's structure and ground state.", "The gap in r²SCAN+rVV10 is typically 20 to 30% too narrow, by our tests."], "values": {"r²SCAN_gap_without_the_coupling_eV": 4.41, "r²SCAN_gap_with_the_coupling_eV": 4.41, "valence_top_at": "zone-boundary point k = (0.5, 0.5, 0)", "conduction_bottom_at": "zone-boundary point k = (0.5, 0, 0.5)", "valence_spin_splitting_meV": 0, "valence_spin_splitting_coefficient_α_eV_Å": 0, "conduction_spin_splitting_meV": 0, "conduction_spin_splitting_coefficient_α_eV_Å": 0}, "structure": {"cell": {"a": 8.549, "b": 9.189, "c": 11.257, "alpha": 83.12, "beta": 69.02, "gamma": 68.01}, "sites": [["Zn", "1a", 0, 0, 0], ["C", "2i", 0.0108, 0.3094, 0.3957], ["C", "2i", 0.018, 0.184, 0.2063], ["C", "2i", 0.0958, 0.6302, 0.0623], ["C", "2i", 0.1036, 0.9067, 0.608], ["C", "2i", 0.1063, 0.9844, 0.703], ["C", "2i", 0.1611, 0.5715, 0.5238], ["C", "2i", 0.2204, 0.5133, 0.103], ["C", "2i", 0.2278, 0.5923, 0.3933], ["C", "2i", 0.2574, 0.4424, 0.58], ["C", "2i", 0.2694, 0.7339, 0.0894], ["C", "2i", 0.3583, 0.0917, 0.8795], ["C", "2i", 0.3898, 0.4853, 0.3182], ["C", "2i", 0.4188, 0.3354, 0.5053], ["C", "2i", 0.4676, 0.5081, 0.1774], ["C", "2i", 0.4843, 0.3565, 0.3749], ["C", "2i", 0.4674, 0.9915, 0.2329], ["O", "2i", 0.2606, 0.0107, 0.9149], ["O", "2i", 0.3383, 0.2202, 0.9177], ["N", "2i", 0.0232, 0.8004, 0.6673], ["N", "2i", 0.0306, 0.9262, 0.8184], ["N", "2i", 0.1283, 0.7673, 0.0537], ["N", "2i", 0.3292, 0.5814, 0.12], ["H", "2i", -0.0159, 0.6263, 0.0408], ["H", "2i", 0.0897, 0.3663, 0.3213], ["H", "2i", 0.0926, 0.2423, 0.4532], ["H", "2i", 0.0885, 0.2484, 0.1352], ["H", "2i", 0.1535, 0.914, 0.5058], ["H", "2i", 0.1597, 0.0755, 0.6963], ["H", "2i", 0.1518, 0.6929, 0.35], ["H", "2i", 0.2058, 0.4259, 0.682], ["H", "2i", 0.2498, 0.3889, 0.1131], ["H", "2i", 0.3329, 0.814, 0.0929], ["H", "2i", 0.3913, 0.7288, 0.6836], ["H", "2i", 0.444, 0.6053, 0.8694], ["H", "2i", 0.4936, 0.2346, 0.5482], ["H", "2i", 0.4539, 0.4159, 0.8416], ["F", "2i", 0.3475, 0.9185, 0.2678], ["F", "2i", 0.3829, 0.1398, 0.2031], ["F", "2i", 0.4954, 0.999, 0.662]], "relaxed_in": "r²SCAN+rVV10", "starting_structure": "a measured one from the Crystallography Open Database"}, "ground_state": {"method": "r²SCAN+rVV10", "program": "dft", "energy_above_hull_meV_per_atom": 280, "magnetic_order": "none"}, "notes_on_the_results": {"notes": ["Without the coupling, neither edge is a threefold level that lies clear of the other bands, so no split-off energy is given."]}, "run_times": {"this_property": ["r²SCAN single point, 2 runs (79 atoms): 7 s (18 k-points) and 25 s (60 k-points) on 16 vCPUs (AMD EPYC).", "r²SCAN single point with band energies, 3 runs (79 atoms, 18 k-points): from 15 s (bands at 15 k-points) to 43 s (bands at 60 k-points) on 16 vCPUs (AMD EPYC), summing to 91 s.", "r²SCAN+SOC single point with band energies (79 atoms, 18 k-points, with a search for the band edges over many further k-points): 50 s on 16 vCPUs (AMD EPYC).", "Together these used 46 vCPU-minutes."]}}